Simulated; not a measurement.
{"formula": "CsTlPb", "space_group": "Cm", "property": "orbital make-up of the electronic states", "method": {"name": "r²SCAN, with Löwdin's projections of the states", "program": "our DFT code", "known_error": "In our tests on 61 crystals, our DFT code and VASP agreed within 0.05 eV on a centre and 1 point on a share nine times in ten, but another choice of orbitals often changes a share by 10 to 60% of itself, and typically moves a centre by 0.1 eV, or by 0.3 for an early metal's d and 0.7 for a metal's p."}, "notes": ["Our DFT code projects the states on free atoms' orbitals, made orthogonal by Löwdin's method, and our own script averages over energy, so counts and shares are approximate.", "A shell's centre is the mean energy of the middle 80% of its filled states, over all its element's atoms, and its marks are the means around their 10% and 90% points. Its count includes its share of the bonds, so a formally empty shell has one too.", "Energies are from the Fermi level, and states are counted down to −17 eV. A shell may have gaps between its marks, so its centre is a mean and needn't be a level. Weight in a distant band can pull a mark far out, and the centre too.", "Densities of states are of both spins, and are converged to about 5%, except beside narrow peaks and in dips. Those at the Fermi level are averaged over about 0.1 eV, so beside a steep edge they take in its tail.", "The empty d shell of Cs isn't projected on, though those of Ca, Sr and Ba are. So the other atoms' figures take in part of that weight, and can read up to about a fifth higher than they would beside one of those three.", "The rest of the states lies in shells that aren't named, such as most elements' outer s, or in no orbital, as between the atoms. Most metals' empty p shells aren't projected on, so their neighbours' counts and shares take in part of that weight.", "These states are calculated without spin–orbit coupling, which would split Cs 5p, Pb 6p and Tl 6p."], "values": {"filled_shells": {"Cs 5p": {"electrons_per_atom": 5.9, "centre_eV": -10.28, "lower_mark_eV": -10.5, "upper_mark_eV": -10.1}, "Tl 6s": {"electrons_per_atom": 1.6, "centre_eV": -5.89, "lower_mark_eV": -8.3, "upper_mark_eV": -3.1}, "Tl 6p": {"electrons_per_atom": 1.7, "centre_eV": -2.31, "lower_mark_eV": -9.1, "upper_mark_eV": -0.3}, "Pb 6s": {"electrons_per_atom": 1.7, "centre_eV": -8.15, "lower_mark_eV": -10.5, "upper_mark_eV": -5.2}, "Pb 6p": {"electrons_per_atom": 2.6, "centre_eV": -1.85, "lower_mark_eV": -7.4, "upper_mark_eV": -0.7}}, "states_at_the_fermi_level_per_eV_per_atom": 0.39, "mean_states_per_eV_per_atom_in_ranges_from_the_fermi_level": {"−1.5 to 0 eV": 0.62, "−0.3 to 0 eV": 0.41, "0 to 0.3 eV": 0.42, "0 to 1.5 eV": 0.38}, "shares_at_the_fermi_level_percent": {"Tl 6p": 55, "Pb 6p": 32, "Tl 6s": 3, "Pb 6s": 1, "the rest": 9}, "states_at_the_fermi_level_per_eV_per_atom_of_its_element": {"Tl 6s": 0.033, "Tl 6p": 0.64, "Pb 6s": 0.016, "Pb 6p": 0.37}}, "structure": {"cell": {"a": 16.457, "b": 4.541, "c": 8.268, "beta": 119.56}, "sites": [["Cs", "2a", 0, 0, 0], ["Cs", "2a", 0.3255, 0, 0.3249], ["Tl", "2a", 0.0468, 0, 0.5471], ["Tl", "2a", 0.6624, 0, 0.4569], ["Pb", "2a", 0.2725, 0, 0.7727], ["Pb", "2a", 0.6667, 0, 0.8589]], "relaxed_in": "r²SCAN", "starting_structure": "a calculated one from the Open Quantum Materials Database"}, "ground_state": {"method": "r²SCAN", "program": "our DFT code", "energy_above_hull_meV_per_atom": 10, "magnetic_order": "none"}, "notes_on_the_results": {"notes": ["Within 1.5 eV of the Fermi level the density of states, per eV and atom and averaged over about 0.1 eV, is highest (1.14) at −1.20 eV. It stays above half of that from −1.98 to −0.83 eV, which reaches beyond those 1.5 eV. Within 1.5 eV of the Fermi level it is lowest (0.099) at −0.55 eV."]}, "run_times": {"this_property": ["Our DFT code, r²SCAN single point with density of states (6 atoms, 320 k-points, 2,025-point k-mesh for the density of states): 51 s on 16 vCPUs (AMD EPYC)."]}}